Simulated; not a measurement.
{"material": "amorphous Al₄₉B₃₉Si₁₂ oxynitride with 35% N", "family": "silicate glasses and oxynitrides", "design": {"base": "Al", "second": "B", "second_percent": 39, "third": "Si", "third_percent": 12, "fourth": null, "fourth_percent": 0, "nitrogen": 35}, "nominal_atomic_percent": {"Al": 21.05, "B": 16.76, "N": 19.96, "O": 37.07, "Si": 5.16}, "method": "One cell of this glass, which learned potentials quenched from the melt and DFT then relaxed. One cell's values scatter about the glass's. Springs kept the hot anions from pairing. So fast a quench leaves more disorder than a real glass has, and the composition may really crystallise or unmix. VASP then calculated the cells in r²SCAN+rVV10 at one k-point, without spin. A cell counts as relaxed if no force is over 0.15 eV/Å. A learned potential proposes how the ions follow a strain or a field, and directions in which it slides are pinned. That can leave one cell's modulus a fifth too high. The moduli are Voigt's averages, an upper bound. Neighbours are counted within 1.32 times the cation's usual distance to its three nearest anions, and their means are over the cations. The mean bond length averages each kind of bond's median. The formation energy is from the elements' crystals and molecules, whose runs had their own cutoff and k-meshes, with no correction. The electrons' responses are plain r²SCAN's. The spectrum is of independent electrons on a finer mesh, with the empty bands raised by HSE06's shift. Tauc's line is fitted where α is 30,000 to 200,000 per cm, and no gap is given where it ends well below the cells' lowest transitions. The index is at 633 nm, from ε∞ in a finite field, with that spectrum's dispersion.", "check_against_measurements": {"summary": "Against measurements on dense films and bulk glasses of oxides and oxynitrides, this method's mean error, and its root-mean-square error in a change, were: density 1% low and 5% (45 cases); Young's modulus 18% low and 21% (29 cases); index 1% high and 3% (34 cases); dielectric constant κ 3% low and 37% (76 cases); Tauc gap 13% low and 23% (31 cases, and 1 with no value). Over amorphous materials of all sorts, they were 1% high and 2% for 50 bond lengths, and 1% high and 13% for 53 coordination numbers. No formation energy or thermal conductivity was compared.", "properties": {"density": {"bar": "met", "least_change_taken_as_resolved": "12%"}, "Young's modulus": {"bar": "missed, with an error in a change of 21% (23% among films), against a bar of 11% and 64% for predicting no change", "least_change_taken_as_resolved": "26%"}, "refractive index": {"bar": "missed, with an error in a change of 4.1% among films, against a bar of 3.5% and 19% for predicting no change", "least_change_taken_as_resolved": "7%"}, "dielectric constant κ": {"bar": "missed, with an error in a change of 37% (45% among films), against a bar of 15% and 90% for predicting no change", "least_change_taken_as_resolved": "57%"}, "Tauc gap": {"bar": "missed, with an error in a change of 23%, against a bar of 9% and 39% for predicting no change", "least_change_taken_as_resolved": "26%"}, "mean bond length": {"bar": "missed, with an error in a change of 2.7% among films, against a bar of 2% and 22% for predicting no change", "least_change_taken_as_resolved": "4%"}, "mean coordination number": {"bar": "missed, with an error in a change of 13% (15% among films), against a bar of 10% and 69% for predicting no change", "least_change_taken_as_resolved": "17%"}}}, "atoms_in_the_cell": {"Al": 21, "B": 16, "N": 19, "O": 37, "Si": 5}, "density_g_per_cm3": 2.715, "youngs_modulus_gpa": 130.78, "mean_coordination": 3.81, "mean_bond_length_angstrom": 1.689, "formation_energy_ev_per_atom": -2.269, "static_dielectric_constant": 8.076, "refractive_index": 1.743, "tauc_gap_ev": 5.133, "bulk_modulus_gpa": 106.302, "shear_modulus_gpa": 50.496, "electronic_dielectric_constant": 2.978, "hse06_gap_between_levels_at_gamma_ev": 4.452, "failures": [], "structure_from_the_learned_potential": {"cubic_cell_side_angstrom": 10.212, "positions_angstrom": {"Al": [[5.942, 6.055, 4.59], [7.602, 5.16, 6.671], [9.845, 1.952, 1.698], [10.096, 9.458, 0.851], [7.096, 2.37, 8.228], [7.193, 3.189, 3.837], [0.687, 6.115, 5.641], [1.635, 3.382, 4.048], [3.419, 5.556, 3.652], [0.814, 6.781, 2.661], [5.936, 6.2, 1.41], [3.562, 8.308, 2.024], [9.467, 8.678, 3.595], [8.448, 7.151, 1.074], [2.515, 3.091, 1.533], [3.104, 8.949, 9.164], [4.221, 4.875, 6.698], [0.074, 1.345, 4.775], [5.95, 0.577, 5.579], [9.916, 3.432, 6.813], [6.088, 9.618, 9.314]], "B": [[7.923, 0.847, 3.766], [2.601, 6.398, 7.98], [7.442, 7.344, 8.732], [9.334, 5.719, 8.148], [6.378, 8.061, 6.747], [9.175, 8.835, 8.932], [3.131, 1.097, 5.279], [9.68, 9.84, 6.835], [5.787, 4.654, 9.094], [1.719, 0.176, 3.785], [7.58, 0.5, 0.376], [4.156, 9.917, 3.672], [3.777, 1.413, 9.685], [2.294, 0.413, 0.97], [4.257, 6.589, 9.89], [1.478, 8.478, 7.067]], "N": [[9.871, 8.016, 1.9], [3.172, 1.515, 0.767], [4.329, 0.568, 4.744], [9.274, 3.324, 0.534], [3.657, 2.526, 8.758], [4.983, 9.039, 2.962], [0.435, 9.959, 3.92], [2.763, 4.999, 7.787], [8.252, 8.081, 9.713], [7.042, 1.581, 4.584], [9.681, 5.31, 6.758], [6.286, 8.088, 8.207], [7.867, 9.655, 3.447], [6.523, 9.977, 0.898], [7.645, 5.547, 1.051], [7.975, 6.129, 8.221], [5.08, 5.43, 10.016], [2.022, 1.481, 4.444], [3.282, 7.134, 8.98]], "O": [[2.253, 9.295, 7.737], [10.198, 5.531, 9.232], [0.997, 2.864, 2.418], [5.185, 5.861, 3.002], [6.701, 6.857, 5.997], [0.347, 8.823, 6.421], [8.762, 9.405, 7.743], [2.795, 9.688, 3.197], [7.041, 4.644, 4.878], [9.637, 0.867, 6.34], [1.801, 3.926, 0.032], [8.854, 0.612, 0.876], [2.646, 9.277, 0.674], [0.146, 3.116, 5.131], [4.298, 5.885, 5.273], [6.987, 7.616, 2.08], [5.732, 4.689, 7.687], [7.278, 0.916, 9.243], [0.02, 7.08, 4.282], [8.148, 3.302, 7.208], [4.349, 0.134, 9.215], [1.784, 7.067, 6.955], [3.17, 3.929, 2.925], [0.945, 2.979, 7.968], [9.005, 1.728, 3.321], [4.564, 7.433, 0.779], [6.684, 3.599, 9.57], [6.233, 9.169, 6.03], [1.803, 5.133, 4.612], [0.51, 5.422, 1.653], [5.762, 1.581, 7.203], [2.607, 6.954, 2.754], [3.053, 1.164, 6.65], [6.998, 3.192, 2.105], [4.191, 3.292, 6.052], [0.207, 9.123, 9.403], [0.974, 0.601, 1.255]], "Si": [[0.198, 4.582, 0.34], [6.577, 9.167, 2.417], [2.254, 3.62, 8.627], [7.696, 3.935, 0.831], [4.195, 2.147, 7.172]]}}, "structure_relaxed_by_dft": {"cubic_cell_side_angstrom": 10.206, "positions_angstrom": {"Al": [[5.964, 6.008, 4.576], [7.607, 5.144, 6.657], [9.84, 1.952, 1.698], [10.113, 9.458, 0.845], [7.088, 2.362, 8.222], [7.321, 3.142, 3.818], [0.684, 6.109, 5.643], [1.634, 3.399, 4.043], [3.428, 5.559, 3.656], [0.817, 6.764, 2.665], [5.932, 6.188, 1.406], [3.551, 8.302, 2.021], [9.462, 8.671, 3.587], [8.448, 7.14, 1.075], [2.521, 3.098, 1.535], [3.108, 8.941, 9.161], [4.222, 4.87, 6.693], [0.068, 1.374, 4.77], [5.922, 0.564, 5.595], [9.905, 3.418, 6.813], [6.089, 9.616, 9.299]], "B": [[7.888, 0.832, 3.784], [2.577, 6.388, 7.982], [7.436, 7.324, 8.719], [9.333, 5.72, 8.142], [6.371, 8.04, 6.735], [9.167, 8.834, 8.925], [3.11, 1.112, 5.284], [9.673, 9.867, 6.842], [5.784, 4.652, 9.081], [1.699, 0.195, 3.77], [7.573, 0.5, 0.392], [4.142, 9.912, 3.677], [3.787, 1.421, 9.689], [2.308, 0.418, 0.994], [4.242, 6.57, 9.889], [1.486, 8.484, 7.053]], "N": [[9.881, 8.006, 1.889], [3.181, 1.519, 0.776], [4.3, 0.554, 4.763], [9.274, 3.316, 0.523], [3.663, 2.539, 8.765], [4.969, 9.034, 2.969], [0.405, 9.989, 3.892], [2.75, 4.994, 7.772], [8.257, 8.063, 9.698], [7.007, 1.557, 4.591], [9.687, 5.301, 6.761], [6.284, 8.071, 8.197], [7.86, 9.643, 3.438], [6.516, 9.961, 0.899], [7.642, 5.541, 1.028], [7.969, 6.113, 8.209], [5.066, 5.411, 10.009], [2.007, 1.495, 4.447], [3.255, 7.118, 8.992]], "O": [[2.291, 9.281, 7.714], [10.197, 5.539, 9.236], [0.993, 2.868, 2.419], [5.187, 5.836, 2.996], [6.711, 6.84, 5.972], [0.349, 8.855, 6.425], [8.746, 9.418, 7.737], [2.777, 9.694, 3.181], [7.098, 4.618, 4.854], [9.635, 0.905, 6.345], [1.802, 3.926, 0.037], [8.854, 0.602, 0.887], [2.642, 9.269, 0.674], [0.135, 3.146, 5.118], [4.315, 5.865, 5.263], [6.984, 7.601, 2.078], [5.736, 4.702, 7.672], [7.268, 0.923, 9.245], [0.017, 7.082, 4.283], [8.142, 3.294, 7.206], [4.35, 0.134, 9.207], [1.77, 7.067, 6.939], [3.163, 3.935, 2.931], [0.932, 2.971, 7.98], [8.955, 1.793, 3.334], [4.56, 7.42, 0.789], [6.679, 3.59, 9.559], [6.231, 9.154, 6.022], [1.807, 5.144, 4.612], [0.506, 5.412, 1.66], [5.753, 1.574, 7.21], [2.608, 6.949, 2.754], [3.024, 1.181, 6.656], [7.001, 3.181, 2.095], [4.181, 3.284, 6.05], [0.215, 9.135, 9.382], [0.98, 0.614, 1.256]], "Si": [[0.198, 4.578, 0.337], [6.563, 9.15, 2.418], [2.252, 3.618, 8.622], [7.697, 3.924, 0.821], [4.185, 2.143, 7.18]]}}, "run_times": ["melt and quench on the learned potential PET-MAD-S 1.6 (with VASP's single points, to correct its pressure), 6 runs (98 to 100 atoms): 5,649 to 6,033 s each on 4 vCPUs (AMD EPYC).", "r²SCAN+rVV10 relaxation in VASP, 6 runs (98 to 100 atoms): 237 to 486 s each on 16 vCPUs (AMD EPYC, Intel Xeon).", "r²SCAN response to a field in VASP, 4 runs (98 to 100 atoms): 485 to 1,083 s each on 16 vCPUs (AMD EPYC, Intel Xeon).", "r²SCAN+rVV10 force constants in VASP, 4 runs (98 to 100 atoms): 467 to 598 s each on 16 vCPUs (AMD EPYC).", "r²SCAN+rVV10 elastic constants in VASP, 6 runs (98 to 100 atoms): 539 to 1,055 s each on 16 vCPUs (AMD EPYC, Intel Xeon).", "HSE06 levels in VASP, 4 runs (98 to 100 atoms): 101 to 133 s each on 16 vCPUs (AMD EPYC, Intel Xeon).", "r²SCAN optical spectrum in VASP, 4 runs (98 to 100 atoms): 388 to 506 s each on 16 vCPUs (AMD EPYC, Intel Xeon)."]}